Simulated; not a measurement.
{"formula": "C19H16FN3O", "space_group": "P-1", "property": "Bader charges", "method": {"name": "r²SCAN+rVV10, with Bader's analysis of the density", "program": "our DFT code", "known_error": "In our tests on over 100 crystals, our DFT code's and VASP's mean charges of an element differed by 0.01 e in the median, and by about 0.3 e at most, in perchlorates, where our DFT code's match a calculation with all the electrons."}, "notes": ["Sites are numbered by element in the order of the structure's list, and are given only where an element's atoms differ by 0.05 e or more.", "A Bader charge is not an oxidation state: in a salt it's usually smaller, and in an alloy it also counts how the atoms share the space.", "Our own script averages the atoms' charges, and gives any maximum of the density on a bond between two like atoms of a non-metal or metalloid to those atoms.", "The remaining notes are on the crystal's structure and ground state.", "In a crystal of molecules, the gap in r²SCAN+rVV10 was typically 35 to 45% narrower than by G₀W₀ in our tests."], "values": {"mean_charges_e": {"C": 0.13, "H": 0.07, "O": -1.2, "N": -0.55, "F": -0.69}, "charges_of_unlike_sites_e": {"C1": -0.05, "C2": -0.01, "C3": -0.05, "C4": -0.03, "C5": -0.03, "C6": 0.45, "C7": 1.01, "C8": 0.01, "C9": 0.32, "C10": 0.01, "C11": 0.44, "C12": 0.0, "C13": -0.04, "C14": -0.02, "C15": -0.03, "C16": -0.04, "C17": 0.47, "C18": 0.0, "C19": 0.0, "H1": 0.07, "H2": 0.06, "H3": 0.07, "H4": 0.08, "H5": 0.07, "H6": 0.02, "H7": 0.1, "H8": 0.07, "H9": 0.09, "H10": 0.05, "H11": 0.09, "H12": 0.12, "H13": 0.03, "H14": 0.07, "H15": 0.1, "H16": 0.06, "N1": -0.1, "N2": -0.62, "N3": -0.94}, "mean_basin_volumes_Å3": {"C": 10.2, "H": 6.3, "O": 18.0, "N": 12.6, "F": 14.8}}, "structure": {"cell": {"a": 6.216, "b": 10.277, "c": 11.816, "alpha": 100.93, "beta": 93.27, "gamma": 92.8}, "sites": [["C", "2i", 0.008, 0.1729, 0.4386], ["C", "2i", -0.0085, 0.6051, 0.8717], ["C", "2i", 0.0326, 0.1813, 0.5539], ["C", "2i", 0.0318, 0.5578, 0.7573], ["C", "2i", 0.0961, 0.1119, 0.2363], ["C", "2i", 0.0987, 0.766, 0.2482], ["C", "2i", 0.1404, 0.7728, 0.3723], ["C", "2i", 0.1591, 0.1243, 0.3541], ["C", "2i", 0.1546, 0.6775, 0.9462], ["C", "2i", 0.2304, 0.0609, 0.1512], ["C", "2i", 0.2278, 0.713, 0.1606], ["C", "2i", 0.2338, 0.58, 0.7162], ["C", "2i", 0.2829, 0.5227, 0.595], ["C", "2i", 0.3644, 0.0849, 0.3852], ["C", "2i", 0.3555, 0.7054, 0.9068], ["C", "2i", 0.3929, 0.6562, 0.7924], ["C", "2i", 0.4283, 0.0205, 0.1862], ["C", "2i", 0.4359, 0.651, 0.1656], ["C", "2i", 0.4987, 0.0317, 0.3014], ["H", "2i", 0.062, 0.858, 0.7884], ["H", "2i", 0.0955, 0.4985, 0.3012], ["H", "2i", 0.1647, 0.4129, 0.096], ["H", "2i", 0.1441, 0.797, 0.5954], ["H", "2i", 0.1789, 0.1547, 0.596], ["H", "2i", 0.1423, 0.4674, 0.5464], ["H", "2i", 0.1845, 0.0529, 0.0601], ["H", "2i", 0.3367, 0.6003, 0.5493], ["H", "2i", 0.3439, 1.0017, 0.6779], ["H", "2i", 0.4117, 0.4536, 0.5945], ["H", "2i", 0.42, 0.0975, 0.4753], ["H", "2i", 0.4308, 0.2736, 0.8097], ["H", "2i", 0.4673, 0.5899, 0.0829], ["H", "2i", 0.4369, 0.5913, 0.2326], ["H", "2i", 0.48, 0.7652, 0.9645], ["H", "2i", 0.4505, 0.3223, 0.2386], ["O", "2i", 0.3143, 0.7383, 0.4096], ["N", "2i", 0.0804, 0.2204, 0.9116], ["N", "2i", 0.0851, 0.1955, 0.8007], ["N", "2i", 0.1113, 0.7234, 0.0631], ["F", "2i", 0.4389, 0.0312, 0.8943]], "relaxed_in": "r²SCAN+rVV10", "starting_structure": "a measured one from the Crystallography Open Database"}, "ground_state": {"method": "r²SCAN+rVV10", "program": "our DFT code", "energy_above_hull_meV_per_atom": 255, "magnetic_order": "none"}, "notes_on_the_results": {"notes": ["The remaining notes are on the crystal's structure and ground state.", "Its volume ends 8% smaller than in the measured structure from which it began. The calculation leaves out thermal and zero-point expansion."]}, "run_times": {"this_property": ["Our DFT code, r²SCAN+rVV10 single point with Bader charges (80 atoms, 60 k-points): 90 s on 16 vCPUs (Intel Xeon)."]}}